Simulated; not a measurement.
{"formula": "MgIrSi", "space_group": "Pnma", "property": "Mössbauer parameters", "of": {"nucleus": "193Ir"}, "method": {"name": "r²SCAN", "program": "dft", "known_error": "These runs use's own PAW data, which differ from the ground state's."}, "notes": ["Spin–orbit coupling is left out, which can move the gradients at and beside Ir. In our tests it moved some heavy elements' by next to nothing, and Bi's in Bi₂Se₃ by over half."], "values": {"sites": {"Ir": {"isomer_shift_mm_per_s": 0.52, "quadrupole_splitting_mm_per_s": 1.34, "Vzz_1e21_V_per_m2": 8.52, "asymmetry": 0.34, "Vzz_axis": "along b"}}}, "structure": {"cell": {"a": 6.585, "b": 4.016, "c": 6.973}, "sites": [["Mg", "4c", 0.0116, 0.25, 0.1696], ["Ir", "4c", 0.1582, 0.25, 0.5488], ["Si", "4c", 0.297, 0.25, 0.8683]], "relaxed_in": "r²SCAN", "starting_structure": "a calculated one from the Open Quantum Materials Database"}, "ground_state": {"method": "r²SCAN", "program": "dft", "energy_above_hull_meV_per_atom": 0, "magnetic_order": "none"}, "notes_on_the_results": {"notes": ["The parameters are for atoms at rest. Velocities are for the γ ray of 73 keV. The splitting has the sign of eQVzz, for the ground level's tabulated quadrupole moment Q of +751 mb (Stone, IAEA, INDC(NDS)-0833, 2021).", "By Löwdin's projections in the DFT code, Ir's d orbitals hold 8.31 electrons, and dxy + dx²−y² − (dxz + dyz)/2 − dz² is +0.06, with z along the axis of Vzz. These counts move charge from anions to cations, so they compare only between sites with like neighbours, and to about 0.03 electron. A positive imbalance makes Vzz more positive, but uneven p orbitals, which aren't counted, often outweigh it.", "The isomer shift is against Ir metal, from the density at the nucleus by a straight line that is fitted to the measured shifts of 7 sites. So few sites make the known error itself unsure, and five of them are complex ions, which we calculated in salts of our own choice."]}, "run_times": {"this_property": ["r²SCAN single point with electric field gradients (12 atoms, 1,008 k-points): 65 s on 4 vCPUs (Intel Xeon).", "r²SCAN single point with electric field gradients on a coarser k-mesh as a check (12 atoms, 504 k-points): 22 s on 4 vCPUs (Intel Xeon).", "r²SCAN single point (12 atoms, 504 k-points): 10 s on 16 vCPUs (AMD EPYC).", "Together these used 8.5 vCPU-minutes."]}}